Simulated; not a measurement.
{"series": "A film of a tetragonal (P4mm) perovskite-type crystal (001), 17 cation planes thick, ending in BO₂, at the polar bulk's lattice, between Pt(001) electrodes, with Hf in place of all the outermost cations at the top face", "what_changes": "the film", "about": "These values are gathered from the members' own records, and the series may have further members that aren't given here. A pair of members is compared in the methods that have both. The methods disagree on it if two put it in opposite orders, each by more than any stated margin, and it's otherwise too close to tell if one is within that margin. Signs are counted likewise. A percentage is null where the mean size is within the margin. Agreement between methods doesn't show that they're right.", "quantities": [{"quantity": "the electron barrier at the top electrode, with the polarisation pointing towards it, with HSE06's band edges, in eV", "methods_and_checks": ["Each is a shorted, periodic stack at 0 K, relaxed in r²SCAN+rVV10 in VASP from one domain, with interfaces that the learned potential PET-MAD proposed. The other methods are single points on that structure. The electrodes are strained onto the film, by amounts and in cells that can differ between members. An alloy is one ordered arrangement. A stack with an electrode of pure Fe, Co or Ni has collinear spin, and any other has no spin, even if it's magnetic. A barrier is the distance from the Fermi level to the film's band edge, extrapolated to its outermost cations along the straight line of the electrostatic potential at its middle's atoms, whose slope is the field. In a polar (001) fluorite that line is fitted with a tail from each face, which falls to 31% a plane, so its field is the one that the middle would have without the faces' distortions. The values with HSE06's edges are r²SCAN+rVV10's, moved by HSE06's shift of the edge in the film's bulk, so for one bulk their changes are r²SCAN+rVV10's own. These ideal interfaces miss our marks against measured ones, which are rough, oxidised and full of defects. Our 52 barriers with HSE06's edges are a mean of 0.6 eV (28%) off, counting three that we couldn't calculate as wholly wrong, and their changes between electrodes 0.47 eV (94%), with 71% of signs right. In GaN the Fermi level always came out too near the valence band, by up to 1.2 eV. In our own tests, HSE06 in the whole stack differed from its edges alone by a mean of 0.15 eV, and by up to 0.7 (25%). An electrode twice as thick moved two stacks' barriers by up to 0.07 eV (3%), and Quantum ESPRESSO matched VASP's PBEsol barriers to a mean of 0.01 eV (under 1%). Faces of nearly the same energy can have very different barriers, and the search can miss a lower one. Between HfO₂, Hf₀.₅Zr₀.₅O₂ and ZrO₂ on one electrode, beyond the usual shift between those films, 30% of the barriers differed by over 0.25 eV (14% of their mean), and the worst by 2.5 eV, which can reverse the change on switching. So such a difference may come from the face that was found, and not from the film or electrode."], "members": [{"member": "BaTiO₃", "note": "Its cell has 16 Å², with an electrode strained by up to 1%. Polarised downwards: Its polarisation reversed. It has doubts on a band edge that may pin a lower method. ", "HSE06's edges on r²SCAN+rVV10's line-up": 1.02}, {"member": "PbTiO₃", "note": "Its cell has 15 Å², with an electrode strained by up to 1%. It has doubts on the k-mesh and a band edge that may pin a lower method.", "HSE06's edges on r²SCAN+rVV10's line-up": 2.24}]}, {"quantity": "the electron barrier at the top electrode, with the polarisation pointing towards it, in eV", "methods_and_checks": ["Each is a shorted, periodic stack at 0 K, relaxed in r²SCAN+rVV10 in VASP from one domain, with interfaces that the learned potential PET-MAD proposed. The other methods are single points on that structure. The electrodes are strained onto the film, by amounts and in cells that can differ between members. An alloy is one ordered arrangement. A stack with an electrode of pure Fe, Co or Ni has collinear spin, and any other has no spin, even if it's magnetic. A barrier is the distance from the Fermi level to the film's band edge, extrapolated to its outermost cations along the straight line of the electrostatic potential at its middle's atoms, whose slope is the field. In a polar (001) fluorite that line is fitted with a tail from each face, which falls to 31% a plane, so its field is the one that the middle would have without the faces' distortions. These ideal interfaces miss our marks against measured ones, which are rough, oxidised and full of defects. Our 52 barriers with HSE06's edges are a mean of 0.6 eV (28%) off, counting three that we couldn't calculate as wholly wrong, and their changes between electrodes 0.47 eV (94%), with 71% of signs right. In GaN the Fermi level always came out too near the valence band, by up to 1.2 eV. In our own tests, HSE06 in the whole stack differed from its edges alone by a mean of 0.15 eV, and by up to 0.7 (25%). An electrode twice as thick moved two stacks' barriers by up to 0.07 eV (3%), and Quantum ESPRESSO matched VASP's PBEsol barriers to a mean of 0.01 eV (under 1%). Faces of nearly the same energy can have very different barriers, and the search can miss a lower one. Between HfO₂, Hf₀.₅Zr₀.₅O₂ and ZrO₂ on one electrode, beyond the usual shift between those films, 30% of the barriers differed by over 0.25 eV (14% of their mean), and the worst by 2.5 eV, which can reverse the change on switching. So such a difference may come from the face that was found, and not from the film or electrode."], "members": [{"member": "BaTiO₃", "note": "Its cell has 16 Å², with an electrode strained by up to 1%. Polarised downwards: Its polarisation reversed. It has doubts on a band edge that may pin a lower method. ", "r²SCAN+rVV10": 0.63, "PBEsol": 0.41, "LDA": 0.36, "RPBE": 0.45, "TASK": 0.82}, {"member": "PbTiO₃", "note": "Its cell has 15 Å², with an electrode strained by up to 1%. It has doubts on the k-mesh and a band edge that may pin a lower method.", "r²SCAN+rVV10": 1.72, "PBEsol": 1.44, "LDA": 1.37, "RPBE": 1.48, "TASK": 1.95}], "agreement": {"margin": 0.05, "all methods": {"on_each_member's_sign": {"agree": 2, "disagree": 0}, "on_each_pair's_order": {"agree": 1, "disagree": 0}}, "PBEsol against r²SCAN+rVV10": {"on_each_member's_sign": {"agree": 2, "disagree": 0}, "on_each_pair's_order": {"agree": 1, "disagree": 0}, "mean_difference": -0.25, "mean_absolute_difference_as_percent_of_the_mean_size": 21.3, "mean_absolute_difference_in_changes_between_members_as_percent_of_their_mean_size": 5.5}, "LDA against r²SCAN+rVV10": {"on_each_member's_sign": {"agree": 2, "disagree": 0}, "on_each_pair's_order": {"agree": 1, "disagree": 0}, "mean_difference": -0.31, "mean_absolute_difference_as_percent_of_the_mean_size": 26.4, "mean_absolute_difference_in_changes_between_members_as_percent_of_their_mean_size": 7.3}, "RPBE against r²SCAN+rVV10": {"on_each_member's_sign": {"agree": 2, "disagree": 0}, "on_each_pair's_order": {"agree": 1, "disagree": 0}, "mean_difference": -0.21, "mean_absolute_difference_as_percent_of_the_mean_size": 17.9, "mean_absolute_difference_in_changes_between_members_as_percent_of_their_mean_size": 5.5}, "TASK against r²SCAN+rVV10": {"on_each_member's_sign": {"agree": 2, "disagree": 0}, "on_each_pair's_order": {"agree": 1, "disagree": 0}, "mean_difference": 0.21, "mean_absolute_difference_as_percent_of_the_mean_size": 17.9, "mean_absolute_difference_in_changes_between_members_as_percent_of_their_mean_size": 3.7}}}, {"quantity": "the upward polarisation in the film's middle, as a share of the bulk's at the same strain, after relaxing from the upward state", "methods_and_checks": ["Each is a shorted, periodic stack at 0 K, relaxed in r²SCAN+rVV10 in VASP from one domain, with interfaces that the learned potential PET-MAD proposed. The other methods are single points on that structure. The electrodes are strained onto the film, by amounts and in cells that can differ between members. An alloy is one ordered arrangement. A stack with an electrode of pure Fe, Co or Ni has collinear spin, and any other has no spin, even if it's magnetic. The barriers' changes on switching also miss our mark. Eight are a mean of 0.7 eV (130%) from measured ones, which is worse than guessing no change. SrRuO₃'s screening length on BaTiO₃ is 2.1 and 3.4 times two measured ones. An electrode twice as thick moved two stacks' changes by 0.05 eV (14 and 10%). Faces of nearly the same energy can have very different barriers, and the search can miss a lower one. Between HfO₂, Hf₀.₅Zr₀.₅O₂ and ZrO₂ on one electrode, beyond the usual shift between those films, 30% of the barriers differed by over 0.25 eV (14% of their mean), and the worst by 2.5 eV, which can reverse the change on switching. So such a difference may come from the face that was found, and not from the film or electrode."], "members": [{"member": "BaTiO₃", "note": "Its cell has 16 Å², with an electrode strained by up to 1%. Polarised downwards: Its polarisation reversed. It has doubts on a band edge that may pin a lower method. ", "r²SCAN+rVV10": 1.04}, {"member": "PbTiO₃", "note": "Its cell has 15 Å², with an electrode strained by up to 1%. It has doubts on the k-mesh and a band edge that may pin a lower method.", "r²SCAN+rVV10": 1.09}]}, {"quantity": "the downward polarisation in the film's middle, as a share of the bulk's at the same strain, after relaxing from the downward state", "methods_and_checks": ["Each is a shorted, periodic stack at 0 K, relaxed in r²SCAN+rVV10 in VASP from one domain, with interfaces that the learned potential PET-MAD proposed. The other methods are single points on that structure. The electrodes are strained onto the film, by amounts and in cells that can differ between members. An alloy is one ordered arrangement. A stack with an electrode of pure Fe, Co or Ni has collinear spin, and any other has no spin, even if it's magnetic. The barriers' changes on switching also miss our mark. Eight are a mean of 0.7 eV (130%) from measured ones, which is worse than guessing no change. SrRuO₃'s screening length on BaTiO₃ is 2.1 and 3.4 times two measured ones. An electrode twice as thick moved two stacks' changes by 0.05 eV (14 and 10%). Faces of nearly the same energy can have very different barriers, and the search can miss a lower one. Between HfO₂, Hf₀.₅Zr₀.₅O₂ and ZrO₂ on one electrode, beyond the usual shift between those films, 30% of the barriers differed by over 0.25 eV (14% of their mean), and the worst by 2.5 eV, which can reverse the change on switching. So such a difference may come from the face that was found, and not from the film or electrode."], "members": [{"member": "BaTiO₃", "note": "Its cell has 16 Å², with an electrode strained by up to 1%. Polarised downwards: Its polarisation reversed. It has doubts on a band edge that may pin a lower method. ", "r²SCAN+rVV10": -1.04}, {"member": "PbTiO₃", "note": "Its cell has 15 Å², with an electrode strained by up to 1%. It has doubts on the k-mesh and a band edge that may pin a lower method.", "r²SCAN+rVV10": 1.0}]}]}